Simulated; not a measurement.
{"formula": "Al4SiC4", "space_group": "P6_3mc", "property": "vacancy", "of": {"defect": "C vacancy", "site": ["C", "2b", "1/3", "2/3", 0.9836], "charge": 0}, "method": {"name": "r²SCAN supercell, relaxed in a fixed cell", "program": "dft", "known_error": "In 25 pure metals the vacancy's energy was 0.3 eV from the measured one on average and up to 1.1 eV off, and five vacancies other than O's in compounds with a gap were 0.2 to 1.1 eV too low; no alloy or metallic compound was checked, and of magnetic compounds only two oxides, whose O vacancies were 0.3 and 0.9 eV too high."}, "notes": ["It is in a supercell of 126 atoms that repeats every 8.7 Å.", "In the compound the chemical potential of C is at most its element's, and wherever it is lower, the vacancy costs less by as much.", "Only the neutral defect was calculated, though in a crystal with a gap a charged one may cost less.", "An element's sites are numbered in the order in which the structure lists them.", "The remaining notes are on the crystal's structure and ground state.", "The gap in r²SCAN is typically 20 to 30% too narrow, by our tests."], "caution": "The crystal's structure or ground state is in some doubt; see the notes after the results.", "structure": {"cell": {"a": 3.276, "c": 21.689}, "sites": [["Al", "2a", 0, 0, 0], ["Al", "2b", "1/3", "2/3", 0.0849], ["Al", "2b", "1/3", "2/3", 0.3035], ["Al", "2b", "1/3", "2/3", 0.8956], ["Si", "2a", 0, 0, 0.1858], ["C", "2a", 0, 0, 0.1], ["C", "2a", 0, 0, 0.3488], ["C", "2b", "1/3", "2/3", 0.2132], ["C", "2b", "1/3", "2/3", 0.9836]], "relaxed_in": "r²SCAN", "starting_structure": "a measured one from the Crystallography Open Database"}, "values": {"formation_energy_with_its_atom_put_in_its_element_eV": 2.86, "the_same_with_no_atom_moved_eV": 3.58, "element_as": "graphite (space group P6_3/mmc)", "change_of_net_moment_muB": 0.0}, "ground_state": {"method": "r²SCAN", "program": "dft", "energy_above_hull_meV_per_atom": 51, "magnetic_order": "none"}, "notes_on_the_results": {"notes": ["Of the sites that DFT relaxed, the cheapest is C4.", "Relaxing moves the nearest atoms: 5 Al by between 0.18 Å inwards and 0.26 Å outwards.", "The crystal's gap in r²SCAN is 1.47 eV, and the vacancy leaves 2.0 electrons in it, about 1.1 eV above the valence band.", "A learned potential (PET-OMat) gave DFT its first guesses, and found no other low minimum by pushing the atoms around this vacancy. Also relaxed: C1, 0.07 eV higher (its largest move is Al's 0.22 Å and its highest filled level lies about 1.2 eV above the valence band). Further sites were relaxed only with that potential, which puts C2 and C3 higher, though it can misrank them.", "The remaining notes are on the crystal's structure and ground state.", "Learned potentials relaxed some other structures of this formula and put them higher, and DFT didn't calculate them, so one may still be lower."]}, "run_times": {"this_property": ["The learned potential PET-OMat, relaxations of a supercell with a vacancy (125 atoms, 4 defect positions): 69 s on 16 vCPUs (AMD EPYC).", "r²SCAN relaxation in a fixed cell, 3 runs (9 k-points): from 40 s (126 atoms, 5 steps) to 59 s (125 atoms, 8 steps) on 16 vCPUs (AMD EPYC), summing to 2.5 min.", "r²SCAN single point, 8 runs (125 atoms): from 30 s (12 k-points) to 83 s (9 k-points, spin-polarised) on 16 vCPUs (AMD EPYC), summing to 6.4 min.", "r²SCAN single point, 2 runs (18 atoms): 14 s (63 k-points) and 18 s (84 k-points) on 4 vCPUs (AMD EPYC).", "Together these used 2.7 vCPU-hours.", "Its runs, timed or not, include those on the perfect crystal, but not any shared ones behind its element's energy."]}}